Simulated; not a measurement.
{"formula": "Ag2ZrF6", "space_group": "P4_2/mnm", "property": "band gap under pressure", "method": {"name": "r²SCAN, from cells of slightly less and more volume with the shape and atoms relaxed, at 0 K", "program": "dft", "known_error": "In our tests of r²SCAN on nine mostly stiff crystals without moments, the gap's dE/d ln V was on average 1.0 eV from the measured one and its dE/dP 7 meV per GPa, though a soft crystal's error per GPa can be many times that."}, "notes": ["The remaining notes are on the crystal's structure and ground state.", "r²SCAN puts Cu's and Ag's filled d levels too high, so such a compound's gap is typically 1 to 2 eV too narrow, and can close."], "caution": "Some of these results are doubtful; see the notes after them.", "structure": {"cell": {"a": 5.303, "c": 10.72}, "sites": [["Ag", "4e", 0, 0, 0.337], ["Zr", "2a", 0, 0, 0], ["F", "4f", 0.2686, 0.2686, 0], ["F", "8j", 0.3159, 0.3159, 0.3622]], "relaxed_in": "r²SCAN", "starting_structure": "a calculated one from the Alexandria database"}, "values": {"gap_slope_with_pressure_meV_per_GPa": -42.4, "gap_slope_with_log_volume_eV": 2.02, "least_direct_gap_slope_with_log_volume_eV": 2.02, "hydrostatic_bulk_modulus_GPa": 47.6}, "ground_state": {"method": "r²SCAN", "program": "dft", "energy_above_hull_meV_per_atom": 53, "band_gap_eV": 2.82, "magnetic_order": "none"}, "notes_on_the_results": {"notes": ["With 2% less and more volume (steps of 0.02 in ln V), and the shape and atoms relaxed, the pressure changes by +1.00 and −0.91 GPa, which is a bulk modulus of 47.6 GPa. Each 1% of volume changes a by 0.50% and c by −0.01%.", "The r²SCAN gap changes by −40 meV when squeezed and by +41 meV when stretched, so dE/d ln V is 2.02 eV and dE/dP is −42.4 meV per GPa.", "The gap stays direct, so the least direct gap has nearly the same slope.", "Its elastic constants didn't settle whether the structure is mechanically stable, and these results are for it with its symmetry kept.", "The remaining notes are on the crystal's structure and ground state.", "The crystal lies 53 meV per atom above another structure of this formula, one built by analogy with a form of K₂ZrF₆, in space group C2/c."]}, "run_times": {"this_property": ["r²SCAN relaxation in a fixed cell, 7 runs (18 atoms, 128 k-points): from 8 s (1 step) to 15 s (4 steps) on 16 vCPUs (AMD EPYC), summing to 77 s.", "r²SCAN single point with band energies, 3 runs (18 atoms, 36 k-points, bands at 15 k-points): 13 to 14 s each on 4 vCPUs (AMD EPYC), summing to 40 s.", "Together these used 23 vCPU-minutes."]}}